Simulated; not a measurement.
{"formula": "TlUVO6", "space_group": "C2", "property": "relaxed structure and formation energy", "method": {"name": "r²SCAN", "program": "dft", "known_error": "On compounds of Pa to Cm in our tests, with or without rVV10, it missed over 50 measured formation enthalpies by 0.07 to 0.08 eV per atom and 147 volumes by 2.2% on average. Its competing phases and elements may have used any of our builds. Put on one zero, their energies agreed within 0.13 meV per atom in nine of ten, but about one magnetic run in fifty ended in another state."}, "notes": ["A learned potential took the relaxation's first steps, and DFT finished it. No distortion of lower symmetry was looked for, except any that an order of spins or orbitals brings, so the crystal may be unstable against one.", "The values with spin–orbit coupling rest on a further run, with no atom moved. All the others leave it out. With Pa to Cm we haven't tested the coupling's effect on the formation energy against measurement, and it can differ much between functionals and between programs.", "The hull is built from a list of measured and predicted phases of these elements, in the same method. Most of those were relaxed by a learned potential and then loosely by DFT, which in a few left the potential's cell as it was.", "In our tests the cohesive energies of 22 transition metals missed by 0.4 eV per atom on average, and a compound carries its elements' errors in proportion.", "In our tests the cohesive energies of Th to Cm missed by up to 1 eV per atom.", "Without spin–orbit coupling, which lowers free atoms of Tl, Pb, Bi and Po, the cohesive energy is too high.", "A label such as O1 counts that element's sites, in the structure's order.", "The formation energy is relative to hcp Tl, α-U, bcc V and O₂ molecules.", "Our list of phases has no other structure of this formula, so none was compared.", "Uranium has no stable isotope, so this crystal is radioactive.", "Where empty 5f levels set the gap, that in r²SCAN can be far narrower than a hybrid functional's, and we haven't tested it against measurement.", "With spin–orbit coupling a gap in r²SCAN is usually too narrow, so it needn't be nearer the real one than the gap without."], "values": {"formation_energy_eV_per_atom": -2.59, "energy_above_hull_meV_per_atom": 23, "cohesive_energy_eV_per_atom": 5.84, "band_gap_eV": 2.46, "gap_is_direct": true, "least_direct_gap_eV": 2.46, "density_g_per_cm3": 5.88, "volume_Å3_per_atom": 18.49, "magnetic_order": "none", "formation_energy_with_spin_orbit_eV_per_atom": -2.581, "band_gap_with_spin_orbit_eV": 2.07, "least_direct_gap_with_spin_orbit_eV": 2.09, "dimensions_of_bonding": 3, "is_polar": true, "nearest_neighbours_Å": {"V–O": 1.7, "U–O": 1.8, "Tl–O": 2.85}, "neighbours": {"Tl": "6 O (2 at 2.85, 2 at 2.88 and 2 at 2.97 Å) [TlO₆ octahedron, angles 79 to 108°]", "U": "6 O (2 at 1.80, 2 at 2.25 and 2 at 2.35 Å, the nearest two 179° apart)", "V": "4 O (2 at 1.70 and 2 at 1.73 Å) [VO₄ tetrahedron, angles 96 to 118°]", "O1": "1 V at 1.70 Å, 1 U at 2.35 Å and 1 Tl at 2.85 Å", "O2": "1 U at 1.80 Å and 1 Tl at 2.97 Å", "O3": "1 V at 1.73 Å, 1 U at 2.25 Å and 1 Tl at 2.88 Å"}, "shortest_distances_of_other_pairs_Å": {"U–V": 3.13, "Tl–V": 3.78}, "lowest_mixture_of_other_formulas": [{"formula": "Tl3V5O14", "space_group": "P31m", "share_of_atoms": 0.489, "formation_energy_eV_per_atom": -2.242, "structure_is_from": "the Materials Project"}, {"formula": "UO3", "space_group": "I4/mmm", "share_of_atoms": 0.267, "formation_energy_eV_per_atom": -3.24, "structure_is_from": "our own calculations"}, {"formula": "Tl2U2O7", "space_group": "Imma", "share_of_atoms": 0.244, "formation_energy_eV_per_atom": -2.669, "structure_is_by_analogy": true}], "energy_above_that_mixture_meV_per_atom": 23}, "structure": {"cell": {"a": 5.04, "b": 11.188, "c": 5.937, "beta": 96.13}, "sites": [["Tl", "2a", 0, 0, 0], ["U", "2b", 0, 0.7035, 0.5], ["V", "2b", 0, 0.4242, 0.5], ["O", "4c", 0.1389, 0.5263, 0.3355], ["O", "4c", 0.255, 0.7052, 0.737], ["O", "4c", 0.2453, 0.8448, 0.3489]], "relaxed_in": "r²SCAN", "before_relaxation": {"source": "a calculated one from the Alexandria database", "space_group": "C2", "cell": {"a": 5.23, "b": 11.109, "c": 6.058, "beta": 95.43}, "sites": [["Tl", "2a", 0, 0, 0], ["U", "2b", 0, 0.6939, 0.5], ["V", "2b", 0, 0.4104, 0.5], ["O", "4c", 0.1389, 0.5167, 0.3382], ["O", "4c", 0.2455, 0.6959, 0.7378], ["O", "4c", 0.2482, 0.8311, 0.3492]]}}, "notes_on_the_results": {"notes": ["Through its 6 O, Tl shares corners with 6 U and 4 V. Through its 6 O, U shares an edge with 1 V, and corners with 6 Tl and 2 V. Through its 4 O, V shares an edge with 1 U, and corners with 4 Tl and 2 U.", "No moments survive from a start with parallel spins.", "The band gap is direct, at a point near k = (0.59, 0, −0.36). The conduction bands are as low at a point near k = (0.41, 0, −0.52), to within 0.01 eV. Here k is in the reciprocal axes of the conventional cell."]}, "run_times": {"relaxation_and_ground_state": ["The learned potential PET-OMat, first guess at the structure, which DFT may not use (9 atoms): 8 s on 4 vCPUs (AMD EPYC).", "r²SCAN single point, 2 runs (9 atoms): 9 s (45 k-points) and 21 s (60 k-points, spin-polarised) on 4 vCPUs (Intel Xeon).", "r²SCAN relaxation (9 atoms, 60 k-points, 15 steps): 2.3 min on 4 vCPUs (Intel Xeon).", "r²SCAN relaxation (9 atoms, 240 k-points, 2 steps): 17 s on 16 vCPUs (Intel Xeon).", "r²SCAN single point with band energies, 3 runs (9 atoms, 60 k-points): from 22 s (bands at 54 k-points) to 28 s (bands at 130 k-points) on 4 vCPUs (Intel Xeon), summing to 75 s.", "r²SCAN+SOC single point with band energies, 2 runs (9 atoms, 45 k-points): 11 s (bands at 13 k-points) and 22 s (with a search for the band edges over many further k-points) on 16 vCPUs (Intel Xeon).", "Together these used 30 vCPU-minutes."]}}